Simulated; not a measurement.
{"material": "amorphous SiO₂/largely crystalline HfO₂ with an oxide layer of 50% Lu and 50% Nd", "family": "dipole layers between amorphous silica and largely crystalline hafnia", "design": {"dopant": "Lu", "codopant": "Nd", "share": 50}, "added_cations_1e14_per_cm2": {"Lu": 3.63, "Nd": 3.63}, "method": "Learned potentials made this structure. NEP89 quenched the two films, and PET-MAD relaxed them, and then, with every mass set to 25 u, melted the middle of the stack at 5000 K, held it at 3200 K for 4.5 ps, cooled it to 1400 K in 9 ps and then to 100 K, and relaxed it. r²SCAN in our DFT code at 500 eV (PAW, Γ point, dipole correction) then relaxed it for up to 12 steps, towards 0.12 eV/Å. Atoms tagged 0 stayed where the potentials put them, and those tagged 2 moved as one body. The undoped stacks' and crystalline oxides' values were calculated beforehand in our DFT code, with the same PAW files. A threshold shift is the vacuum step of a blank, which is the same stack with a layer of HfO₂, less this stack's. The learned potential is poor for open 4f shells, so it melted La in place of Nd, and only the DFT relaxation tells the two apart. There Nd is trivalent, with its 4f electrons held in the core, so their levels are left out of the gap.", "check_against_measurements": "This method missed its check: for six elements, differences between mean shifts were 0.32 V off, where 0.25 was allowed and predicting no change gives 0.44. That supports a large change's direction, and not its size. The other quantities are unchecked. No measured shift was compared for Lu. No measured shift was compared for Nd.", "limits": "There is no silicon channel, gate metal or fixed charge, and the layer was put at the interface by hand. The potentials have no explicit long-range electrostatics. PET-MAD's energies favour large dipoles more than r²SCAN's do, so it probably exaggerates differences between layers. The slab's free faces can set its gap. The melt's height is fixed by an assumed volume for each oxide, which the added thickness mostly repeats.", "note": "This is one small glass. Its step scatters from glass to glass by 0.6 to 1.2 V, depending on the layer, so only the mean of many is a prediction. A state's shares are as our DFT code divides it among the atoms, and another division would give other shares.", "caution": "Some of these results are doubtful; see the notes after them.", "zero_of_the_shifts": "The blank only adds HfO₂ to HfO₂, which should shift nothing, yet its vacuum step lies 0.26 ± 0.05 V from that of the stack with no layer, for an unknown cause. So the zero of these shifts is unsure by about that much, and those from the blank were mostly more negative than the measured ones.", "threshold_shift_of_all_cells_V": {"mean": -0.295, "standard_error": 0.064, "cells": 128, "mean_from_the_stack_with_no_layer": -0.03}, "r2SCAN": {"vacuum_step_hafnia_less_silica_eV": -2.101, "slab_gap_eV": 3.908, "highest_filled_state_shares": {"O": 0.94, "Si": 0.0, "Hf": 0.03, "Lu": 0.0, "Nd": 0.02}, "lowest_empty_state_shares": {"O": 0.39, "Si": 0.0, "Hf": 0.61, "Lu": 0.0, "Nd": 0.0}, "threshold_shift_V": 0.93, "largest_force_left_eV_per_angstrom": 0.096, "dopants": {"Lu": {"effective_coordination_number": 5.87, "oxygen_bond_angstrom": 2.249, "share_of_its_oxygens_on_Si": 0.36, "share_of_its_oxygens_on_Hf": 0.68}, "Nd": {"effective_coordination_number": 5.43, "oxygen_bond_angstrom": 2.375, "share_of_its_oxygens_on_Si": 0.57, "share_of_its_oxygens_on_Hf": 0.48}}, "Si_O_Si_bridges": 41, "oxygens_on_one_Si": 14, "O_O_bonds": 0}, "structure_from_the_learned_potentials": {"cell_angstrom": [10.5, 10.5, 29.0], "elements": "O O O O O Si Si O O O O O O O Si O O Si O O O Si Si Si Si O O Si O O O Si O Si O O O O O O O Si O O O Si O Si O O Si Si O O Si O Si O O Si Si O O O Si O Si O O Si O Si Hf Hf Hf Hf Hf O O O O Hf O O Hf O Hf Hf Hf O O O O Hf O Hf O O O O O O O O O O O O O O O Hf Hf O Hf O Hf O O O Hf O Hf O O O O Hf O Hf O Hf Hf Hf O O O O O O O O O Hf O Lu O Nd O O O O O O O Lu O Lu O Nd Lu Nd O Nd", "tags": "11101111001111100001111010001011000001101101100001000001001011000110000121212121212221212211122211122221221121121221221211112211111121221221221111111111111111111111", "positions_angstrom": [[5.433, 8.465, 13.743], [2.451, 7.99, 10.796], [2.331, 4.679, 10.08], [6.349, 4.383, 5.846], [6.999, 8.901, 9.44], [5.009, 6.914, 13.371], [1.998, 3.874, 11.443], [5.4, 6.351, 11.904], [3.03, 7.819, 6.199], [0.044, 4.913, 8.577], [10.375, 0.527, 9.691], [8.622, 2.4, 12.226], [7.772, 9.964, 11.762], [7.429, 4.717, 11.424], [4.202, 1.994, 11.938], [4.617, 9.996, 6.367], [5.6, 1.878, 5.853], [1.66, 4.864, 8.633], [2.139, 3.711, 7.601], [3.392, 7.122, 13.6], [7.753, 7.328, 11.493], [7.921, 3.23, 10.966], [2.46, 8.965, 9.544], [7.954, 4.515, 6.111], [6.751, 6.15, 11.01], [3.749, 8.804, 8.548], [10.024, 2.492, 7.532], [2.183, 3.877, 5.98], [6.723, 2.671, 10.03], [4.959, 3.397, 7.926], [0.278, 0.583, 12.224], [9.746, 1.559, 13.084], [3.728, 3.622, 5.55], [8.817, 10.15, 6.247], [9.662, 0.844, 5.515], [1.021, 2.878, 5.385], [1.15, 9.013, 8.545], [5.648, 1.836, 12.585], [6.466, 6.386, 9.413], [2.187, 6.271, 8.038], [1.084, 4.691, 12.438], [5.005, 1.214, 16.607], [5.723, 0.973, 8.325], [9.503, 8.613, 10.135], [3.24, 0.92, 12.766], [6.803, 7.678, 8.398], [1.872, 5.429, 5.571], [10.202, 9.527, 9.029], [5.679, 7.827, 7.228], [5.441, 10.331, 15.92], [5.149, 3.364, 6.298], [10.038, 2.383, 5.904], [9.385, 9.998, 7.748], [8.171, 4.303, 7.726], [5.798, 0.552, 6.743], [4.257, 2.055, 10.281], [9.48, 3.697, 8.474], [8.848, 3.365, 5.364], [1.344, 2.486, 10.845], [4.233, 8.568, 7.033], [7.99, 8.768, 10.759], [9.187, 3.272, 9.973], [7.244, 10.468, 6.363], [8.555, 5.945, 5.594], [9.135, 7.288, 6.313], [3.34, 3.392, 12.314], [5.399, 2.33, 9.145], [8.223, 7.359, 7.672], [0.26, 7.228, 6.491], [1.817, 6.752, 6.526], [8.934, 8.699, 5.512], [0.987, 0.943, 10.743], [0.847, 1.44, 23.199], [7.605, 8.434, 19.323], [3.441, 3.19, 22.114], [10.49, 8.456, 19.359], [8.69, 6.69, 22.091], [3.542, 2.888, 19.818], [2.325, 4.938, 21.819], [6.121, 9.841, 19.285], [7.57, 4.941, 21.807], [2.306, 3.162, 18.087], [4.812, 3.194, 23.588], [7.254, 10.184, 23.625], [6.106, 1.438, 23.211], [1.262, 4.884, 17.844], [3.442, 6.692, 22.112], [9.771, 1.692, 15.935], [8.688, 10.19, 22.09], [1.998, 3.187, 23.636], [0.289, 2.33, 14.134], [8.85, 6.967, 20.034], [3.537, 8.759, 17.766], [6.107, 4.94, 23.208], [10.056, 3.189, 23.566], [0.851, 4.937, 23.201], [3.29, 6.596, 16.229], [10.14, 6.245, 15.814], [0.879, 2.862, 19.388], [4.851, 1.446, 21.629], [4.852, 8.44, 21.628], [7.255, 6.69, 23.622], [1.997, 6.69, 23.628], [6.147, 3.302, 19.641], [7.571, 8.439, 21.804], [10.099, 1.443, 21.61], [8.831, 3.054, 19.944], [1.088, 8.213, 17.451], [10.099, 8.444, 21.611], [6.096, 7.08, 19.11], [3.688, 1.163, 17.704], [6.108, 8.437, 23.206], [7.682, 3.19, 18.095], [7.255, 3.191, 23.624], [0.85, 8.441, 23.199], [3.658, 6.684, 19.791], [3.44, 10.193, 22.111], [4.811, 10.193, 23.583], [2.572, 3.974, 15.378], [1.996, 10.19, 23.632], [4.948, 1.47, 19.514], [8.906, 10.019, 20.008], [5.273, 5.09, 19.278], [0.98, 6.781, 19.602], [10.058, 6.691, 23.566], [4.811, 6.691, 23.588], [0.909, 10.327, 19.079], [4.538, 8.604, 19.481], [0.013, 10.257, 16.224], [2.377, 6.557, 18.06], [8.995, 8.404, 17.924], [1.844, 10.201, 17.171], [8.688, 3.191, 22.091], [10.068, 1.351, 19.547], [2.323, 1.442, 21.816], [10.099, 4.938, 21.613], [6.103, 1.701, 17.712], [2.326, 8.444, 21.818], [4.849, 4.944, 21.628], [3.682, 10.326, 20.06], [10.055, 10.196, 23.565], [7.57, 1.439, 21.813], [8.094, 7.965, 15.323], [9.936, 8.265, 15.803], [8.659, 4.914, 18.022], [10.2, 4.95, 19.408], [9.04, 1.534, 17.862], [1.416, 5.801, 14.392], [4.6, 2.363, 15.547], [3.73, 4.742, 18.035], [6.171, 4.705, 17.41], [1.337, 1.848, 16.732], [5.608, 5.92, 14.544], [8.341, 3.122, 16.034], [8.886, 0.786, 14.252], [4.19, 8.539, 15.619], [0.66, 8.155, 14.184], [2.53, 2.028, 14.59], [2.253, 10.441, 10.423], [6.656, 0.044, 13.606], [4.485, 4.692, 15.915], [2.18, 9.112, 12.763], [2.723, 10.082, 15.335], [7.931, 5.689, 15.82]]}, "structure_after_r2SCAN": {"cell_angstrom": [10.5, 10.5, 29.0], "elements": "O O O O O Si Si O O O O O O O Si O O Si O O O Si Si Si Si O O Si O O O Si O Si O O O O O O O Si O O O Si O Si O O Si Si O O Si O Si O O Si Si O O O Si O Si O O Si O Si Hf Hf Hf Hf Hf O O O O Hf O O Hf O Hf Hf Hf O O O O Hf O Hf O O O O O O O O O O O O O O O Hf Hf O Hf O Hf O O O Hf O Hf O O O O Hf O Hf O Hf Hf Hf O O O O O O O O O Hf O Lu O Nd O O O O O O O Lu O Lu O Nd Lu Nd O Nd", "tags": "11101111001111100001111010001011000001101101100001000001001011000110000121212121212221212211122211122221221121121221221211112211111121221221221111111111111111111111", "positions_angstrom": [[5.304, 8.574, 13.461], [2.445, 7.986, 10.77], [2.32, 4.676, 10.09], [6.349, 4.383, 5.846], [6.996, 8.892, 9.446], [4.909, 7.003, 13.172], [1.982, 3.879, 11.453], [5.327, 6.349, 11.759], [3.03, 7.819, 6.199], [0.044, 4.913, 8.577], [10.368, 0.54, 9.661], [8.552, 2.374, 12.152], [7.854, 9.95, 11.738], [7.391, 4.714, 11.39], [4.187, 1.968, 11.888], [4.617, 9.996, 6.367], [5.6, 1.878, 5.853], [1.66, 4.864, 8.633], [2.139, 3.711, 7.601], [3.3, 7.185, 13.438], [7.728, 7.304, 11.461], [7.882, 3.234, 10.917], [2.457, 8.96, 9.528], [7.954, 4.515, 6.111], [6.726, 6.139, 10.946], [3.749, 8.804, 8.548], [10.024, 2.492, 7.532], [2.183, 3.877, 5.98], [6.696, 2.687, 9.984], [4.959, 3.397, 7.926], [0.242, 0.522, 12.163], [9.663, 1.505, 12.958], [3.728, 3.622, 5.55], [8.817, 10.15, 6.247], [9.662, 0.844, 5.515], [1.021, 2.878, 5.385], [1.15, 9.013, 8.545], [5.64, 1.788, 12.499], [6.469, 6.361, 9.356], [2.187, 6.271, 8.038], [1.105, 4.675, 12.495], [4.922, 1.332, 16.325], [5.723, 0.973, 8.325], [9.518, 8.582, 10.117], [3.194, 0.907, 12.669], [6.803, 7.678, 8.398], [1.872, 5.429, 5.571], [10.202, 9.527, 9.029], [5.679, 7.827, 7.228], [5.377, 10.434, 15.67], [5.149, 3.364, 6.298], [10.038, 2.383, 5.904], [9.385, 9.998, 7.748], [8.171, 4.303, 7.726], [5.798, 0.552, 6.743], [4.215, 2.074, 10.241], [9.48, 3.697, 8.474], [8.848, 3.365, 5.364], [1.311, 2.489, 10.873], [4.233, 8.568, 7.033], [8.01, 8.744, 10.744], [9.176, 3.278, 9.967], [7.244, 10.468, 6.363], [8.555, 5.945, 5.594], [9.135, 7.288, 6.313], [3.326, 3.364, 12.326], [5.376, 2.33, 9.122], [8.223, 7.359, 7.672], [0.26, 7.228, 6.491], [1.817, 6.752, 6.526], [8.934, 8.699, 5.512], [0.982, 0.944, 10.709], [0.746, 1.596, 22.907], [7.52, 8.596, 18.997], [3.34, 3.347, 21.822], [10.396, 8.591, 19.09], [8.589, 6.846, 21.799], [3.401, 3.024, 19.486], [2.224, 5.095, 21.527], [6.031, 9.989, 18.975], [7.469, 5.097, 21.514], [2.176, 3.375, 17.681], [4.711, 3.351, 23.296], [7.153, 10.341, 23.332], [6.005, 1.595, 22.918], [1.146, 5.104, 17.578], [3.341, 6.848, 21.819], [9.668, 1.743, 15.754], [8.587, 10.346, 21.798], [1.898, 3.344, 23.343], [0.194, 2.322, 13.966], [8.76, 7.127, 19.74], [3.438, 8.829, 17.517], [6.006, 5.096, 22.916], [9.956, 3.346, 23.274], [0.75, 5.094, 22.909], [3.14, 6.681, 15.98], [10.003, 6.329, 15.593], [0.734, 3.026, 18.982], [4.751, 1.603, 21.337], [4.751, 8.597, 21.335], [7.154, 6.847, 23.33], [1.896, 6.847, 23.336], [6.041, 3.461, 19.378], [7.47, 8.596, 21.511], [9.998, 1.6, 21.317], [8.728, 3.206, 19.667], [0.985, 8.311, 17.224], [9.998, 8.6, 21.319], [6.007, 7.231, 18.83], [3.599, 1.242, 17.386], [6.007, 8.594, 22.914], [7.582, 3.317, 17.847], [7.154, 3.348, 23.332], [0.75, 8.598, 22.907], [3.589, 6.849, 19.567], [3.339, 10.35, 21.818], [4.71, 10.35, 23.29], [2.425, 3.988, 15.464], [1.895, 10.347, 23.34], [4.802, 1.641, 19.213], [8.81, 10.156, 19.724], [5.198, 5.256, 19.023], [0.907, 6.939, 19.397], [9.957, 6.848, 23.273], [4.71, 6.848, 23.295], [0.815, 10.456, 18.83], [4.468, 8.762, 19.219], [-0.094, 10.314, 16.015], [2.302, 6.733, 17.857], [8.905, 8.545, 17.621], [1.742, 10.295, 16.92], [8.587, 3.347, 21.799], [9.996, 1.5, 19.261], [2.222, 1.599, 21.524], [9.998, 5.095, 21.321], [5.993, 1.867, 17.432], [2.225, 8.6, 21.526], [4.748, 5.101, 21.336], [3.584, 10.472, 19.772], [9.954, 10.352, 23.272], [7.469, 1.596, 21.521], [7.949, 8.039, 15.056], [9.788, 8.341, 15.543], [8.512, 5.07, 17.768], [10.092, 5.111, 19.112], [8.873, 1.609, 17.637], [1.366, 5.935, 14.341], [4.524, 2.482, 15.266], [3.647, 4.93, 17.813], [6.076, 4.837, 17.119], [1.209, 1.889, 16.489], [5.534, 6.082, 14.394], [8.296, 3.259, 15.804], [8.781, 0.767, 14.133], [4.107, 8.61, 15.393], [0.59, 8.195, 13.996], [2.416, 2.111, 14.401], [2.246, 10.447, 10.391], [6.62, 0.005, 13.488], [4.415, 4.79, 15.712], [2.128, 9.178, 12.657], [2.63, 10.128, 15.098], [7.835, 5.729, 15.578]]}, "notes_on_the_results": {"known_limit": "Where our DFT code holds a lanthanide's 4f shell in the core, it uses pslibrary's PAW files with an added f projector. That projector was set by agreement with VASP, so a repeat in VASP isn't wholly independent. "}, "run_times": ["melt and quench of 2 cells with the learned potential PET-MAD, 64 runs (164 atoms): 2,451 to 6,297 s each on 4 vCPUs (AMD EPYC, Intel Xeon).", "r²SCAN relaxation in our DFT code, 128 runs (164 atoms): 128 to 1,250 s each on 16 vCPUs (AMD EPYC, Intel Xeon).", "HSE06 single point in our DFT code, 4 runs (164 atoms): 422 to 1,020 s each on 16 vCPUs (AMD EPYC, Intel Xeon)."]}